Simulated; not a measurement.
{"formula": "NiAu4Zn3", "space_group": "P4/mmm", "property": "electric field gradients and quadrupole couplings", "method": {"name": "r²SCAN", "program": "our DFT code", "known_error": "These runs use's own PAW data, which differ from the ground state's."}, "notes": ["The gradients are for atoms at rest. Vzz is the tensor's principal value of largest size. A coupling is the size of eQVzz/h, for the isotope's tabulated quadrupole moment Q (Stone, IAEA, INDC(NDS)-0833, 2021). A site's number counts its element's sites in the structure's order.", "Spin–orbit coupling is left out, which can move the gradients at and beside Au. In our tests it moved some heavy elements' by next to nothing, and Bi's in Bi₂Se₃ by over half."], "caution": "Some of these results are doubtful; see the notes after them.", "values": {"sites": {"Ni": {"Vzz_1e21_V_per_m2": 1.49, "asymmetry": 0.0, "isotope": "61Ni", "quadrupole_coupling_size_MHz": 5.83, "highest_NQR_line_MHz": 2.92}, "Au1": {"Vzz_1e21_V_per_m2": 1.89, "asymmetry": 0.0, "Vzz_axis": "along c", "isotope": "197Au", "quadrupole_coupling_size_MHz": 25.0, "highest_NQR_line_MHz": 12.5}, "Au2": {"Vzz_1e21_V_per_m2": 1.59, "asymmetry": 0.0, "Vzz_axis": "along c", "isotope": "197Au", "quadrupole_coupling_size_MHz": 21.0, "highest_NQR_line_MHz": 10.5}, "Zn1": {"Vzz_1e21_V_per_m2": 0.04}, "Zn2": {"Vzz_1e21_V_per_m2": -0.54, "asymmetry": 0.0, "isotope": "67Zn", "quadrupole_coupling_size_MHz": 1.59, "highest_NQR_line_MHz": 0.478}}}, "structure": {"cell": {"a": 3.103, "c": 12.588}, "sites": [["Ni", "1a", 0, 0, 0], ["Au", "2h", 0.5, 0.5, 0.1182], ["Au", "2h", 0.5, 0.5, 0.3716], ["Zn", "1b", 0, 0, 0.5], ["Zn", "2g", 0, 0, 0.2401]], "relaxed_in": "r²SCAN", "starting_structure": "a calculated one from the Alexandria database"}, "ground_state": {"method": "r²SCAN", "program": "our DFT code", "energy_above_hull_meV_per_atom": 53, "magnetic_order": "none"}, "notes_on_the_results": {"notes": ["At Au1, a coarser mesh of k-points changes the gradient by 10%.", "At Au2, a coarser mesh of k-points changes the gradient by 10%.", "By Löwdin's projections in our DFT code, Au1's d orbitals hold 9.75 electrons, and dxy + dx²−y² − (dxz + dyz)/2 − dz² is 0.00, with z along the axis of Vzz; Au2's d orbitals hold 9.79 electrons, and dxy + dx²−y² − (dxz + dyz)/2 − dz² is 0.00, with z along the axis of Vzz. These counts move charge from anions to cations, so they compare only between sites with like neighbours, and to about 0.03 electron. A positive imbalance makes Vzz more positive, but uneven p orbitals, which aren't counted, often outweigh it.", "The gradient at Au1 and Au2 is less sure than the known error says. Those of linear gold(I) were 11 to 38% too small, and those of square-planar gold(III) up to 1.9 mm/s off, most of all where the measured one is near zero.", "The gradient at Ni is less sure than the known error says. In our repeats of gradients over 0.3 × 10²¹ V/m² that passed our other checks, our DFT code's and VASP's sizes differed by over a quarter at 17 of 48 sites of Ni, against 4% of the sites of most other elements.", "At Ni, Zn1 and Zn2, a coarser mesh of k-points may change the gradient by up to a quarter, or by 0.04 × 10²¹ V/m² where it is small.", "At Zn1 the asymmetry comes out as 0.00, and 67Zn's coupling and highest NQR line as 0.108 and 0.032 MHz. Only Vzz is given as a value, and it shows only that the gradient is near zero, since in a metal so small a one may be mostly the k-mesh's noise."]}, "run_times": {"this_property": ["Our DFT code, r²SCAN single point with electric field gradients (8 atoms, 3,380 k-points): 2.9 min on 4 vCPUs (Intel Xeon).", "Our DFT code, r²SCAN single point with electric field gradients on a coarser k-mesh as a check (8 atoms, 1,536 k-points): 34 s on 4 vCPUs (Intel Xeon).", "Our DFT code, r²SCAN single point (8 atoms, 726 k-points): 32 s on 4 vCPUs (Intel Xeon).", "Together these used 16 vCPU-minutes."]}}